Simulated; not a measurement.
{"formula": "K(H3PO4)(H2PO4)", "space_group": "P2_1/c", "property": "point defect", "of": {"defect": "H vacancy", "site": ["H", "4e", 0.3036, 0.581, 0.3688]}, "method": {"name": "r²SCAN supercell at one k-point, searched from several starting structures in PBEsol, corrected for its size, and set against HSE06's band edges", "program": "VASP 6.6.1, with our DFT code for the band edges and the permittivity, and pydefect 0.10.1 for the correction"}, "notes": ["Charges from +1 to −1 were calculated, in a supercell of 128 atoms whose images lie 9.6 Å apart. There, at one mean-value k-point, away from Γ, VASP relaxed seven defect structures with PBEsol, and then, with r²SCAN, the best at each charge that the defect held. A relaxation stops, often at its first step in the second functional, once it is predicted to gain under 4 meV more in the first or 8 meV in the second, and that gain is counted. One that runs out of steps may have up to 50 meV left. The size correction (after Kumagai and Oba) uses a static permittivity of 5.2 to 9.1 by axis. Of three sites it is on the one that is lowest at a charge of −1, by 0.01 and 0.14 eV in PBEsol. Its other charges were started only there, and on another site its levels may differ. Of the five sites that H has, only three were calculated.", "The remaining notes are on the crystal's structure and ground state.", "The gap in r²SCAN is typically 20 to 30% too narrow, by our tests."], "caution": "Some of these results are doubtful; see the notes after them.", "values": {"stable_charges": null, "transition_levels": null, "formation_energy_with_fermi_level_at_valence_band_top_eV": null, "formation_energy_with_fermi_level_in_mid_gap_eV": null}, "structure": {"cell": {"a": 7.86, "b": 10.654, "c": 9.596, "beta": 114.74}, "sites": [["K", "4e", 0.2141, 0.1262, 0.1349], ["H", "4e", 0.0215, 0.708, 0.6773], ["H", "4e", 0.1247, 0.0301, 0.4504], ["H", "4e", 0.3036, 0.581, 0.3688], ["H", "4e", 0.4379, 0.077, 0.694], ["H", "4e", 0.4307, 0.7444, 0.0194], ["P", "4e", 0.1171, 0.068, 0.7285], ["P", "4e", 0.3475, 0.7221, 0.711], ["O", "4e", 0.0727, 0.4953, 0.8386], ["O", "4e", 0.0842, 0.1999, 0.7788], ["O", "4e", 0.1408, 0.7113, 0.6093], ["O", "4e", 0.2079, 0.0764, 0.6184], ["O", "4e", 0.243, 0.4996, 0.3816], ["O", "4e", 0.4008, 0.7023, 0.3575], ["O", "4e", 0.4233, 0.5835, 0.7513], ["O", "4e", 0.4571, 0.7137, 0.1257]], "relaxed_in": "r²SCAN", "starting_structure": "a calculated one from the Materials Project"}, "ground_state": {"method": "r²SCAN", "program": "our DFT code", "energy_above_hull_meV_per_atom": 0, "magnetic_order": "none"}, "notes_on_the_results": {"notes": ["The band edges are HSE06's, by our DFT code, 7.5 eV apart. Aligned by the mean electrostatic potential, HSE06's valence-band top lies 0.84 eV below r²SCAN's, and its conduction-band bottom 0.30 eV above r²SCAN's, whose gap is 6.39 eV with the supercell's settings. Unless it is said below, a deep level stays put while those edges move, so its depth changes by that edge's shift.", "The defect's levels aren't settled, since at a charge of 0 a run didn't finish or didn't settle.", "The study goes on without counting those runs of the defect, so none of the numbers below is settled. As the Fermi level rises through the gap, the defect's charge goes from +1 to 0, then −1. (+1/0) lies 1.43 eV above the valence-band top and 6.10 eV below the conduction-band bottom. (0/−1) lies 2.00 eV above the valence-band top and 5.53 eV below the conduction-band bottom. A missing state could only deepen the acceptor level.", "At a charge of −1, its nearest O (at first 1.02 Å away) moves about 0.45 Å outwards. At a charge of 0, with one unpaired electron and 83% of the atoms' spin on two O, its nearest O (at first 1.02 Å away) moves by under 0.05 Å on average. At a charge of +1, its nearest O (at first 1.02 Å away) moves about 0.7 Å inwards, and two O have formed a bond of 1.51 Å.", "Formation energy, not settled: 0.08 eV with the Fermi level in mid-gap (0.42 eV at the valence-band top and −3.68 eV at the conduction-band bottom), under the conditions of growth that favour the defect most, with a chemical potential, counted from the element at 0 K, of −1.18 eV for H, in equilibrium with O₂ gas at 1000 K and 1 bar and solid KHP₂O₆ from our own calculations. Under the conditions that favour it least, it costs 0.47 eV more. Where the energy is below zero, the defect would form until it had moved the Fermi level.", "At a charge of 0 the defect can capture an electron from the conduction-band bottom, which frees 5.53 eV. Its luminescence isn't settled, since its levels aren't, so these numbers are only for information. The atoms then move, by 6.1 amu^½ Å in mass-weighted distance, and give 2.19 eV to phonons, so the emission peaks at 3.34 eV. Of that relaxation, 0.51 eV is the correction for the cell's size, mostly for the ions' polarisation beyond it. The motion and its forces are only those within the cell. By the forces that set off that motion, the phonons' mean energy is 114 meV, and so the Huang–Rhys factor is 19. That makes the band 1.17 eV wide at half its height in the cold, and 1.19 eV at 300 K. The two states' parabolas cross 1.3 eV up, which is the classical barrier to capture without light. Any error in HSE06's gap passes into these energies.", "At a charge of 0 at least one starting structure didn't settle, or rearranged the whole cell, and is left out."], "on_the_method": {"known_error": "This sort of defect wasn't checked systematically, but donors' levels deeper than 0.1 eV were 0.4 eV from measured ones on average, and anion vacancies' 0.6 eV; formation energies were 0.5 eV off for Schottky and Frenkel pairs, nearly all in halides, and a like calculation of neutral oxygen vacancies was 0.8 eV off."}}, "run_times": {"this_property": ["Our DFT code, r²SCAN single point (64 atoms, 20 k-points): 11 s on 16 vCPUs (AMD EPYC).", "Our DFT code, HSE06 single point with band energies (64 atoms, 8 k-points, bands at 1 k-point): 3.5 min on 32 vCPUs (AMD EPYC).", "Our DFT code, r²SCAN single point with band energies (64 atoms, 24 k-points, bands at 4 k-points): 15 s on 16 vCPUs (AMD EPYC).", "Our DFT code, r²SCAN DFPT Γ-point phonons, permittivity and Born charges with their ground state (64 atoms, 20 k-points, further k-points of its own for the field's response): 5.2 min on 16 vCPUs (AMD EPYC).", "pydefect, finite-size charge corrections, 9 runs: 2 to 3 s each on 4 vCPUs (AMD EPYC), summing to 21 s.", "Its runs, timed or not, include those on the perfect crystal, and any on an element, but not those behind its hull of competing phases."]}}